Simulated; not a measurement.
{"formula": "Ba2AuZnSn2", "space_group": "P-6m2", "property": "relaxed structure and formation energy", "method": {"name": "r²SCAN", "program": "dft", "known_error": "On alloys and other crystals with few anions or none in our tests, it missed measured formation enthalpies by 0.05 eV per atom and volumes by 1.5% on average. Its competing phases and elements may have used any of our builds. Put on one zero, their energies agreed within 0.13 meV per atom in nine of ten, but about one magnetic run in fifty ended in another state."}, "notes": ["A learned potential took the relaxation's first steps, and DFT finished it. No distortion of lower symmetry was looked for, except any that an order of spins or orbitals brings, so the crystal may be unstable against one.", "The values with spin–orbit coupling rest on a further run, with no atom moved. All the others leave it out.", "The hull is built from a list of measured and predicted phases of these elements, in the same method. Most of those were relaxed by a learned potential and then loosely by DFT, which in a few left the potential's cell as it was.", "In our tests the cohesive energies of 22 transition metals missed by 0.4 eV per atom on average, and a compound carries its elements' errors in proportion.", "The states at the Fermi level are averaged over about 0.1 eV.", "A label such as Sn1 counts that element's sites, in the structure's order.", "The formation energy is relative to bcc Ba, fcc Au, hcp Zn and grey Sn.", "Our list of phases has no other structure of this formula, so none was compared.", "r²SCAN puts grey tin, the reference for Sn, about 0.1 eV per atom too far below white tin, the metal (against the real difference in Mehl et al., arXiv:2010.07168). So a metal's formation energy can be about 0.1 eV too high for each Sn atom, as our fit to measured intermetallics also finds, with a wide scatter. That changes its energy above the hull only where elemental Sn is a competing phase."], "structure": {"cell": {"a": 4.697, "c": 10.073}, "sites": [["Ba", "2g", 0, 0, 0.2449], ["Au", "1c", "1/3", "2/3", 0], ["Zn", "1f", "2/3", "1/3", 0.5], ["Sn", "1d", "1/3", "2/3", 0.5], ["Sn", "1e", "2/3", "1/3", 0]], "relaxed_in": "r²SCAN", "before_relaxation": {"source": "a calculated one from the Open Quantum Materials Database", "space_group": "P-6m2", "cell": {"a": 4.751, "c": 10.051}, "sites": [["Ba", "2g", 0, 0, 0.2464], ["Au", "1c", "1/3", "2/3", 0], ["Zn", "1f", "2/3", "1/3", 0.5], ["Sn", "1d", "1/3", "2/3", 0.5], ["Sn", "1e", "2/3", "1/3", 0]]}}, "values": {"formation_energy_eV_per_atom": -0.71, "energy_above_hull_meV_per_atom": 11, "cohesive_energy_eV_per_atom": 3.29, "band_gap_eV": 0.0, "states_at_fermi_level_per_eV_per_atom": 0.53, "unenhanced_sommerfeld_coefficient_mJ_per_K2_per_mol_of_atoms": 1.26, "density_g_per_cm3": 6.68, "volume_Å3_per_atom": 32.07, "magnetic_order": "none", "formation_energy_with_spin_orbit_eV_per_atom": -0.717, "band_gap_with_spin_orbit_eV": 0.0, "states_at_fermi_level_with_spin_orbit_per_eV_per_atom": 0.55, "dimensions_of_bonding": 3, "is_polar": false, "nearest_neighbours_Å": {"Au–Sn": 2.71, "Zn–Sn": 2.71, "Ba–Sn": 3.67}, "neighbours": {"Ba": "6 Sn (3 at 3.67 and 3 at 3.74 Å), 3 Au at 3.67 Å and 3 Zn at 3.74 Å", "Au": "3 Sn at 2.71 Å and 6 Ba at 3.67 Å", "Zn": "3 Sn at 2.71 Å and 6 Ba at 3.74 Å", "Sn1": "3 Zn at 2.71 Å and 6 Ba at 3.74 Å", "Sn2": "3 Au at 2.71 Å and 6 Ba at 3.67 Å"}, "lowest_mixture_of_other_formulas": [{"formula": "BaAuSn", "space_group": "Imm2", "share_of_atoms": 0.5, "formation_energy_eV_per_atom": -0.807, "structure_is_from": "OQMD"}, {"formula": "BaZnSn", "space_group": "P6_3/mmc", "share_of_atoms": 0.5, "formation_energy_eV_per_atom": -0.636, "structure_is_from": "the Materials Project"}], "energy_above_that_mixture_meV_per_atom": 11}, "notes_on_the_results": {"notes": ["No lower state came from starting with parallel spins. The relaxation ended with a net 0.10 μB in its cell of 6 atoms, which counts as only a trace, so the final run had no spin."]}, "run_times": {"relaxation_and_ground_state": ["The learned potential PET-MAD, first guess at the structure, which DFT may not use (6 atoms): 13 s on 4 vCPUs (AMD EPYC).", "r²SCAN single point, 5 runs (6 atoms): from 10 s (256 k-points, light settings) to 19 s (256 k-points, spin-polarised, light settings) on 4 vCPUs (AMD EPYC), summing to 73 s.", "r²SCAN relaxation, 3 runs (6 atoms): from 13 s (605 k-points, 5 steps) to 17 s (256 k-points, spin-polarised, 6 steps) on 16 vCPUs (AMD EPYC), summing to 45 s.", "r²SCAN single point with band energies (6 atoms, 324 k-points, bands at 114 k-points): 34 s on 4 vCPUs (AMD EPYC).", "r²SCAN single point with density of states (6 atoms, 108 k-points, 864-point k-mesh for the density of states): 20 s on 4 vCPUs (AMD EPYC).", "r²SCAN+SOC single point with density of states (6 atoms, 108 k-points, 864-point k-mesh for the density of states): 19 s on 16 vCPUs (AMD EPYC).", "Together these used 26 vCPU-minutes."]}}